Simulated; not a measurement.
{"formula": "LaBiScO2", "space_group": "Cmcm", "property": "plasma frequency and Fermi velocity", "method": {"name": "r²SCAN", "program": "The DFT code and BoltzTraP2 26.3.1", "known_error": "In our tests on 28 metals, its plasma frequencies missed the measured ones by 13% in the median and were mostly too high, most of all in the magnets Fe and FeSn, at 1.7 and 2.6 times the measured."}, "notes": ["BoltzTraP2 interpolated the bands from 1197 irreducible k-points. The sums over the Fermi surface are at 300 K, without spin–orbit coupling. The plasma frequency is Drude's, unscreened. All electrons are taken to have one mean free path λ, which isn't calculated. Correlations that make electrons heavier are left out."], "structure": {"cell": {"a": 5.533, "b": 13.656, "c": 5.449}, "sites": [["La", "4c", 0, 0.0949, 0.25], ["Bi", "4c", 0, 0.75, 0.25], ["Sc", "4c", 0, 0.4361, 0.25], ["O", "8e", 0.266, 0, 0]], "relaxed_in": "r²SCAN", "starting_structure": "a calculated one from the Alexandria database"}, "values": {"plasma_frequency_eV": 4.52, "rms_fermi_velocity_1e5_m_per_s": 10.9, "resistivity_times_mean_free_path_1e-16_ohm_m2": 26.3, "lowest_plasma_frequency_eV": 0.27, "highest_plasma_frequency_eV": 5.59, "resistivity_times_mean_free_path_along_best_axis_1e-16_ohm_m2": 17.2, "resistivity_times_mean_free_path_along_worst_axis_1e-16_ohm_m2": null}, "ground_state": {"method": "r²SCAN", "program": "dft", "energy_above_hull_meV_per_atom": 103, "magnetic_order": "none"}, "notes_on_the_results": {"notes": ["The plasma frequency is 5.59 eV along c, 5.46 along a and 0.27 along b, with a root mean square of 4.52. On their own k-mesh, these sums have 0.13 states per eV and atom at the Fermi level.", "The resistivity times λ is 17.2 × 10⁻¹⁶ Ω m² along c, 18.0 along a and 7000 along b, with a harmonic mean of 26.3. A product of over 999 isn't given as a value, since it is only rough, and the k-mesh's noise can make it far too low."]}, "run_times": {"this_property": ["r²SCAN single point with band energies, 7 runs (10 atoms, 200 k-points): from 7 s (bands at 80 k-points) to 64 s (bands at 1,197 k-points) on 16 vCPUs, summing to 2.6 min.", "BoltzTraP2, band interpolation and Boltzmann transport, 4 runs (10 atoms, 2 bands): from 3 s (80 irreducible k-points) to 7 s (1,197 irreducible k-points) on 4 vCPUs (Intel Xeon), summing to 16 s.", "Together these used 43 vCPU-minutes."]}}